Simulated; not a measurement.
{"formula": "Rb2CdO2", "space_group": "Pbcn", "property": "Seebeck coefficient against doping and temperature", "of": {"carriers": "electrons"}, "method": {"name": "Boltzmann equation at a constant relaxation time, on r²SCAN's bands with spin–orbit coupling", "program": "The DFT code and BoltzTraP2 26.3.1", "known_error": "In our only tests with gaps over 1 eV in r²SCAN, on three oxides and TiCoSb, whose gaps reach 2.2 eV, it fell short of all 14 measured coefficients, typically by a third. Our checks add no k-points between the lines that a note describes, so a value can occasionally be off by several times what they show, above all where many bands cross near an edge, as in a supercell."}, "notes": ["Each mass is that of one parabolic band with as many electrons and the same conductivity or Seebeck coefficient.", "The values without an axis are for grains of all orientations side by side.", "While one sign of carrier conducts, the coefficient depends on how the relaxation time changes with energy, and not on its length. The second set of values has scattering in proportion to the density of states, which in doped crystals missed measurements by more, nearly always falling short, and sometimes had the wrong sign.", "The highest power factor is sought among the dopings of 10¹⁷ to 10²¹ per cm³ that give the coefficient the carriers' own sign, and leave the Fermi level within 0.5 eV of the gap.", "Doping only moves the Fermi level in the static crystal's bands, which is crude at 10²¹ per cm³. Phonon drag and polarons are left out, and whether the crystal can be so doped or so heated isn't calculated.", "The remaining notes are on the crystal's structure and ground state.", "The gap of an oxide of Zn, Cd, In or tetravalent Sn in r²SCAN is often half the real one."], "caution": "The crystal's structure or ground state is in some doubt; see the notes after the results.", "structure": {"cell": {"a": 10.598, "b": 6.373, "c": 6.272}, "sites": [["Rb", "8d", 0.1556, 0.1103, 0.0991], ["Cd", "4c", 0, 0.5356, 0.25], ["O", "8d", 0.0959, 0.3112, 0.4825]], "relaxed_in": "r²SCAN", "starting_structure": "a calculated one from the Materials Project"}, "values": {"net_doping_per_cm3": [1e+18, 1e+19, 1e+20, 1e+21], "seebeck_coefficient_microvolt_per_K": {"300 K": [-370, -183, -55, null], "600 K": [-461, -267, -103, null], "900 K": [-516, -320, -142, null]}, "seebeck_coefficient_with_scattering_by_density_of_states_microvolt_per_K": {"300 K": [-325, -143, -32, null], "600 K": [-412, -220, -67, null], "900 K": [-464, -269, -98, null]}, "seebeck_coefficient_by_axis_microvolt_per_K": {"a": {"300 K": [-370, null, -54, null], "600 K": [-460, -266, -102, null], "900 K": [-514, -318, -141, null]}, "b": {"300 K": [-370, -183, -54, null], "600 K": [-461, -267, -103, null], "900 K": [-516, -320, -142, null]}, "c": {"300 K": [-371, -184, -55, null], "600 K": [-462, -268, -104, null], "900 K": [-516, -320, -143, null]}}, "conductivity_over_relaxation_time_1e18_per_ohm_m_s": {"300 K": [0.072, 0.71, 6.6, null], "600 K": [0.069, 0.69, 6.5, null], "900 K": [0.067, 0.66, 6.3, null]}, "conductivity_over_relaxation_time_by_axis_1e18_per_ohm_m_s": {"a": {"300 K": [0.063, null, 5.7, null], "600 K": [0.06, 0.6, 5.6, null], "900 K": [0.058, 0.57, 5.4, null]}, "b": {"300 K": [0.072, 0.71, 6.6, null], "600 K": [0.069, 0.68, 6.5, null], "900 K": [0.066, 0.66, 6.3, null]}, "c": {"300 K": [0.082, 0.81, 7.6, null], "600 K": [0.079, 0.78, 7.4, null], "900 K": [0.076, 0.76, 7.3, null]}}, "fermi_level_above_the_conduction_band_bottom_eV": {"300 K": [-0.05, 0.03, 0.19, null], "600 K": [-0.15, -0.02, 0.18, null], "900 K": [-0.27, -0.08, 0.16, null]}, "conductivity_mass_in_electron_masses": {"300 K": [0.39, 0.4, 0.43, null], "600 K": [0.41, 0.41, 0.43, null], "900 K": [0.42, 0.42, 0.44, null]}, "seebeck_mass_in_electron_masses": {"300 K": [0.38, 0.38, 0.4, null], "600 K": [0.39, 0.39, 0.4, null], "900 K": [0.4, 0.4, 0.41, null]}, "highest_power_factor_over_relaxation_time_1e10_W_per_m_K2_s": {"300 K": 2.6, "600 K": 7.1, "900 K": 13}, "doping_at_that_power_factor_per_cm3": {"300 K": 2e+19, "600 K": 6e+19, "900 K": 1e+20}, "seebeck_coefficient_at_that_power_factor_microvolt_per_K": {"300 K": -130, "600 K": -132, "900 K": -135}, "gap_of_these_bands_eV": 1.82}, "ground_state": {"method": "r²SCAN", "program": "dft", "energy_above_hull_meV_per_atom": 0, "magnetic_order": "none"}, "notes_on_the_results": {"notes": ["The bands have a gap of 1.82 eV, against a gap of 1.83 eV without spin–orbit coupling.", "Within 0.3 eV of their bottom, the conduction bands have minima at Γ (one valley).", "The sums count the calculated bands' states within 1.2 eV of the band edges, with BoltzTraP2's limit on the Fermi function's argument (fd._FD_XMAX) set to 60. For the second set, our script finds the mean squared velocity at each energy in bins of 0.005 meV, on up to eight randomly shifted k-meshes.", "BoltzTraP2 interpolated the bands from 254 k-points that symmetry leaves distinct, and misses further points near the edges by about 1 meV. The crystal's lattice planes lie up to 10.6 Å apart, so each k-point near a band edge was put on a line of 12 across the zone, at right angles to those planes. As a check, the sums were repeated with lines of half as many, and with a Fourier series that is smoother from one line to the next, each time with other random shifts. That changes the given tables of Seebeck coefficients and conductivities by 5% or less, with a coefficient's size taken as at least 86 μV/K and at most 500. Any that it changes by over 5%, or doesn't give, is null, as is an axis's coefficient wherever its conductivity is. So is any mass or power factor that rests on one, or itself changes by over 10%, or whose best doping isn't settled.", "A Seebeck coefficient is also null where the Fermi level would lie over 0.5 eV beyond the gap, which wasn't calculated.", "The remaining notes are on the crystal's structure and ground state.", "Learned potentials relaxed some other structures of this formula and put them higher, and DFT didn't calculate them, so one may still be lower."]}, "run_times": {"this_property": ["r²SCAN+SOC single point with band energies, 3 runs (20 atoms, 24 k-points): from 35 s (bands at 85 k-points) to 62 s (bands at 27 k-points) on 16 vCPUs, summing to 2.3 min.", "r²SCAN+SOC single point with band energies (20 atoms, 24 k-points, bands at 160 k-points): 3.5 min on 16 vCPUs (Intel Xeon).", "BoltzTraP2, band interpolation and Boltzmann transport, 3 runs (20 atoms, 20 bands): from 12 s (171 irreducible k-points) to 13 s (254 irreducible k-points) on 4 vCPUs (AMD EPYC), summing to 37 s.", "BoltzTraP2, band interpolation and search for valleys (20 atoms, 20 bands, 100 irreducible k-points): 2 s on 4 vCPUs (AMD EPYC).", "Together these used 95 vCPU-minutes."]}}